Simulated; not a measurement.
{"formula": "K2InPuCl8", "space_group": "P2/m", "property": "refractive index and optical absorption", "method": {"name": "r²SCAN+rVV10 by independent particles, moved to HSE06's gap, without excitons, local fields, phonons or spin–orbit coupling", "program": "dft", "known_error": "We have no test on magnets, and in our tests on 54 other crystals with direct gaps over 1.2 eV, it missed the refractive index measured below the gap by 3% on average."}, "notes": ["Spin–orbit coupling, which is left out, splits a partly filled f shell, and may change the gap and this spectrum markedly.", "The onsets share the error of HSE06's gap. We have no test on such magnets, and in our tests on four magnetic dioxides of actinides HSE06 missed the measured gap by 0.3 eV on average.", "Coordinates of k are in the reciprocal axes of the conventional cell.", "The remaining notes are on the crystal's structure and ground state.", "A partly filled 5f shell has several states in r²SCAN, and a calculation can end in one that is up to 0.1 eV per atom above the lowest, with another gap and another ranking of the magnetic orders.", "r²SCAN puts the filled 5f levels of plutonium too high and the empty ones too low, so the real gap may be much wider than r²SCAN's, as it was by 1.5 to 2 eV in our tests of three dioxides.", "With spin–orbit coupling a gap in r²SCAN+rVV10 is usually too narrow, so it needn't be nearer the real one than the gap without.", "r²SCAN+rVV10 can choose the wrong magnetic order, or give one to a crystal that really has none."], "caution": "Some of these results are doubtful; see the notes after them.", "structure": {"cell": {"a": 6.663, "b": 8.253, "c": 6.63, "beta": 92.87}, "sites": [["K", "2i", 0, 0.2395, 0], ["In", "1g", 0.5, 0, 0.5], ["Pu", "1h", 0.5, 0.5, 0.5], ["Cl", "2m", 0.3062, 0, 0.1809], ["Cl", "2n", 0.2776, 0.5, 0.1575], ["Cl", "4o", 0.2762, 0.2351, 0.6268]], "relaxed_in": "r²SCAN+rVV10", "starting_structure": "a calculated one from the Alexandria database"}, "values": {"refractive_index_at_long_wavelengths": 1.64, "electronic_permittivity": 2.67, "refractive_index_at_589_nm": 1.65, "refractive_index_at_589_nm_by_polarisation": {"at 34° from a": 1.61, "along b": 1.67, "at 36° from c": 1.68}, "birefringence_at_long_wavelengths": 0.062, "birefringence_at_589_nm": 0.067, "abbe_number": 49, "onset_of_direct_absorption_at_1_per_μm_eV": 5.16, "onset_above_band_gap_eV": 1.71, "onset_of_direct_absorption_at_10_per_μm_eV": 6.31, "direct_absorption_at_589_nm_per_μm": 0, "efficiency_of_an_ideal_solar_cell_0.5_μm_thick_by_direct_absorption_percent": 0.0}, "ground_state": {"method": "r²SCAN+rVV10", "program": "dft", "energy_above_hull_meV_per_atom": 83, "magnetic_order": "ferromagnetic", "kind_of_order_is_decided_in_this_method": false}, "notes_on_the_results": {"notes": ["Every transition is moved up by 2.35 eV, which makes the least direct gap 3.46 eV, as in HSE06. That is also its band gap, to within 0.02 eV.", "The transition across r²SCAN+rVV10's least direct gap, at the zone-boundary point k = (0.5, 0, 0), is forbidden or nearly so: its Kane energy 2|p|²/m is under 0.01 eV. No transition at that point up to 3.0 eV higher has a mean Kane energy of 1 eV.", "Direct absorption that is under 1 per μm, but can still matter in a thick piece, begins at the least direct gap of 3.46 eV.", "Some polarisation reaches 1 per μm at 4.18 eV, but from 4.56 to 5.10 eV none does, and only at 5.93 eV do they all. The first polarisation lies at 46° from c and the last at 42° from c, 88° apart. In between, the strongest absorption falls back to 0.38 per μm, at 5.08 eV.", "Up to 10 eV, the mean ε₂, smoothed by 0.1 eV, has peaks of 0.25 at 5.3 eV, 1.1 at 6.6 eV, 1.1 at 7.6 eV and 3.2 at 9.1 eV.", "The shift exceeds the gap that it corrects, so the strength of the absorption near the edge is uncertain. Where that absorption is strong, the index is uncertain too, even at long wavelengths. In a magnet one shift for all transitions is crude, and those within an ion's own shell, which colour many such crystals, are missing. With Pu, spin–orbit coupling could lower the edge by anything from almost nothing to about 1.2 eV, and no value from this spectrum is corrected for that. If p, d or f levels of Pu form a band edge, spin–orbit coupling mixes them, which can brighten a weak or forbidden transition, though not one that parity forbids, and can shrink the spread between polarisations. r²SCAN+rVV10 misplaces the f levels of Pu, so the transitions from or to them are unreliable.", "A weaker band lies below the main absorption, and the onset at 1 per μm may be either's.", "The remaining notes are on the crystal's structure and ground state.", "The ground state's moments on plutonium are the spins alone, without the orbital moments that spin–orbit coupling brings. The real moments on plutonium, and their order, may be quite different, or they may vanish.", "The magnetic order is undecided, since the lowest states are too close to rank with confidence."]}, "run_times": {"this_property": ["HSE06 single point with band energies, 2 runs (12 atoms, 24 k-points, bands at 4 k-points, spin-polarised): 5.2 to 5.6 min each on 16 vCPUs (Intel Xeon).", "PBEsol+U single point, 2 runs (12 atoms, 8 k-points, spin-polarised): 18 s to 3.1 min each on 4 vCPUs (Intel Xeon).", "PBEsol+U search for the lowest filling of the orbitals (12 atoms, 8 k-points, spin-polarised, light settings): 2.0 min on 4 vCPUs (Intel Xeon).", "r²SCAN+rVV10 single point with independent-particle optics, 2 runs (12 atoms, 120 k-points, spin-polarised): 84 s (1 k-point for the optics, 32 empty bands) and 6.6 min (76 empty bands, k·p interpolation between the k-points) on 16 vCPUs (Intel Xeon).", "Together these used 5.4 vCPU-hours."]}}